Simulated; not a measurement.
{"series": "Ions by the loss of F from unsaturated hydrofluorocarbons with four or five carbons, in the gas", "what_changes": "the molecule", "about": "These values are gathered from the members' own records, and the series may have further members that aren't given here. A pair of members is compared in the methods that have both. The methods disagree on it if two put it in opposite orders, each by more than any stated margin, and it's otherwise too close to tell if one is within that margin. Signs are counted likewise. A percentage is null where the mean size is within the margin. Agreement between methods doesn't show that they're right.", "quantities": [{"quantity": "the threshold at 0 K of dissociative attachment, with the electron on what is lost, in eV"}, {"quantity": "the threshold at 0 K of dissociative ionisation, in eV", "methods_and_checks": ["A threshold is the least energy that an electron has to bring for the parts at rest, with no barrier or resonance calculated, and a negative one means that the step gives out energy. Single points in PySCF, in a triple-zeta basis with diffuse functions (quadruple zeta for CCSD(T)), on ωB97X-D3(BJ) structures, with a shared spin–orbit shift and, unless the value is vertical, zero-point energy. A member may never have been made. Each ion has the lowest form that any start reached. Other isomers weren't searched for, and may lie lower. The check that follows covers only the members that are marked as within it. On 16 measured thresholds of dissociative ionisation (of halomethanes, three hydrides and three carbonyls), ωB97M-V is off by a mean of 0.25 eV (2.1%), which passes the limit of 3% that was set beforehand, as do its trends."], "members": [{"member": "e⁻ + CF2=CFCH=CH2 → CH2CHCCF2⁺ + F + 2 e⁻", "note": "It's within the check.", "ωB97M-V": 13.33, "PBE0-D3(BJ)": 13.36, "r²SCAN-D4": 13.38, "B2GP-PLYP-D3(BJ)": 13.29, "CCSD(T)": 13.47}, {"member": "e⁻ + CF2=CFCH=CH2 → CH2CHCFCF⁺ (rearranged) + F + 2 e⁻", "note": "CH2CHCFCF⁺ has 1 new C–C contact at a bonding distance (1.51 Å). So this value isn't comparable with an intact ion's.", "ωB97M-V": 12.35, "PBE0-D3(BJ)": 12.28, "r²SCAN-D4": 12.47, "B2GP-PLYP-D3(BJ)": 12.38, "CCSD(T)": 12.48}, {"member": "e⁻ + c-C4H2F4 → C4H2F3⁺ (from the SMILES F[C]1C=CC1(F)F) + F + 2 e⁻", "note": "It's within the check.", "ωB97M-V": 12.74, "PBE0-D3(BJ)": 12.67, "r²SCAN-D4": 12.71, "B2GP-PLYP-D3(BJ)": 12.67, "CCSD(T)": 12.84}, {"member": "e⁻ + C2F5CH=CH2 → CF3CFCHCH2⁺ + F + 2 e⁻", "note": "It's within the check.", "ωB97M-V": 12.85, "PBE0-D3(BJ)": 12.73, "r²SCAN-D4": 12.76, "B2GP-PLYP-D3(BJ)": 12.77, "CCSD(T)": 12.98}, {"member": "e⁻ + C2F5CH=CH2 → CH2CHCF2CF2⁺ + F + 2 e⁻", "note": "It's within the check.", "ωB97M-V": 13.64, "PBE0-D3(BJ)": 13.5, "r²SCAN-D4": 13.51, "B2GP-PLYP-D3(BJ)": 13.6, "CCSD(T)": 13.77}, {"member": "e⁻ + CF3CH=CHCF3 → CF3CHCHCF2⁺ + F + 2 e⁻", "note": "It's within the check.", "ωB97M-V": 13.0, "PBE0-D3(BJ)": 12.88, "r²SCAN-D4": 12.87, "B2GP-PLYP-D3(BJ)": 12.94, "CCSD(T)": 13.14}, {"member": "e⁻ + (CF3)2C=CH2 → CF3C(CF2)CH2⁺ + F + 2 e⁻", "note": "It's within the check.", "ωB97M-V": 12.94, "PBE0-D3(BJ)": 12.83, "r²SCAN-D4": 12.86, "B2GP-PLYP-D3(BJ)": 12.88, "CCSD(T)": 13.08}, {"member": "e⁻ + c-C5HF7 → C5HF6⁺ (from the SMILES F[C]1C(F)=CC(F)(F)C1(F)F) + F + 2 e⁻", "note": "It's within the check.", "ωB97M-V": 13.33, "PBE0-D3(BJ)": 13.18, "r²SCAN-D4": 13.19, "B2GP-PLYP-D3(BJ)": 13.25}], "agreement": {"margin": 0.05, "all methods": {"on_each_member's_sign": {"agree": 8, "disagree": 0}, "on_each_pair's_order": {"agree": 25, "disagree": 0, "too_close_to_tell": 3}}, "PBE0-D3(BJ) against ωB97M-V": {"on_each_member's_sign": {"agree": 8, "disagree": 0}, "on_each_pair's_order": {"agree": 26, "disagree": 0, "too_close_to_tell": 2}, "mean_difference": -0.0938, "mean_absolute_difference_as_percent_of_the_mean_size": 0.8, "mean_absolute_difference_in_changes_between_members_as_percent_of_their_mean_size": 13.1}, "r²SCAN-D4 against ωB97M-V": {"on_each_member's_sign": {"agree": 8, "disagree": 0}, "on_each_pair's_order": {"agree": 25, "disagree": 0, "too_close_to_tell": 3}, "mean_difference": -0.0537, "mean_absolute_difference_as_percent_of_the_mean_size": 0.7, "mean_absolute_difference_in_changes_between_members_as_percent_of_their_mean_size": 22.5}, "B2GP-PLYP-D3(BJ) against ωB97M-V": {"on_each_member's_sign": {"agree": 8, "disagree": 0}, "on_each_pair's_order": {"agree": 27, "disagree": 0, "too_close_to_tell": 1}, "mean_difference": -0.05, "mean_absolute_difference_as_percent_of_the_mean_size": 0.4, "mean_absolute_difference_in_changes_between_members_as_percent_of_their_mean_size": 7.9}, "CCSD(T) against ωB97M-V": {"on_each_member's_sign": {"agree": 7, "disagree": 0}, "on_each_pair's_order": {"agree": 21, "disagree": 0}, "mean_difference": 0.13, "mean_absolute_difference_as_percent_of_the_mean_size": 1.0, "mean_absolute_difference_in_changes_between_members_as_percent_of_their_mean_size": 2.9}}}, {"quantity": "the threshold at 0 K of dissociative attachment, with the electron on what remains, in eV"}]}